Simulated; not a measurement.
{"material": "amorphous HoYO₃ on 4H-SiC", "family": "amorphous insulators on GaN and silicon carbide", "design": {"channel": "4H-SiC", "host": "Ho", "guest": "Y", "share": 0.5, "nitrogen": 0}, "what": "one periodic stack of partly crystallised HoYO₃ and 4H-SiC(0001), with two interfaces", "formula": "Ho18Y18C120H24O66Si120", "method": "Quenched from the melt with the learned potential PET-MAD, and partly relaxed in r²SCAN (our DFT code) with the channel's inner planes held. The barriers use this stack's line-up, HSE06 edges for the channel, and dielectric-dependent PBE0 edges for the vibrating glass. The channel is two mirrored halves, whose backs are capped with hydrogen and face each other across a gap.", "check_against_measurements": {"summary": "Barriers for holes were compared with 18 photoemission values from three groups, mostly of simple oxides on GaN. A change of insulator within one group's values was 0.63 eV off, against 1.03 eV for predicting no change, but among the metal oxides alone it was hardly better than predicting no change. Barriers for electrons failed the same check (1.6 eV off, no better than no change), and oxynitrides, the interface's own dipole and the other properties are unchecked.", "properties": {"barrier for holes": {"bar": "missed, with an error in a change of 0.63 eV, where 0.5 was allowed and predicting no change gives 1.03", "least_change_taken_as_resolved": "0.65 eV"}}, "failed": {"barrier for electrons": "an error in a change of 1.63 eV, against a bar of 0.50 and 1.60 for predicting no change"}}, "known_limit": "Against 12 measured cases on GaN and SiC, ten of this method's conduction edges were within about 0.8 eV, as often high as low. MgO's was about 3 eV too low, and that of an oxide of Al and Ti 1.5 eV too high. So a change in the barrier for electrons between insulators was no better than predicting none. Where our DFT code holds a lanthanide's 4f shell in the core, it uses pslibrary's PAW files with an added f projector. That projector was set by agreement with VASP, so a repeat in VASP isn't wholly independent.", "caveats": ["The learned potential treated Ho as Y. DFT has Ho with its 4f shell in the core, so the edges leave out any 4f levels.", "By our own rule, a cell is partly crystallised if its cations' strongest Bragg peak is over half a perfect crystal's. Glassy ones have 0.15 to 0.4 of it, and some lie between.", "The hybrid's gaps of these glasses can miss those of real films by about 2 eV either way. Silica's is 9.9 eV against a measured 8.9 (Afanas'ev and Stesmans, 2000), and MgO's barriers on GaN are 2.3 eV for holes and 0.1 for electrons, against a measured 1.2 and 2.8 (Supardan and colleagues, 2019)."], "caution": "Some of these results are doubtful; see the notes after them.", "quench_ps": 13.8, "partly_crystallised": true, "strongest_bragg_peak_of_the_cations": 0.635, "barriers_ev": {"electrons": 0.128, "holes": 2.399}, "r2scan_gap_at_one_k_point_ev": 2.094, "largest_force_left_ev_angstrom": 0.119, "structure_from_learned_potential": {"lattice_angstrom": [[9.228, 5.328, 0.0], [-9.228, 5.328, 0.0], [0.0, 0.0, 44.952]], "sites_fractional": [["Si", 0.9997, 0.5064, 0.6093], ["Si", 0.1719, 0.839, 0.6082], ["Si", 0.0037, 0.9999, 0.6098], ["Si", 0.1656, 0.3412, 0.6104], ["Si", 0.3331, 0.672, 0.611], ["Si", 0.3349, 0.1693, 0.6111], ["Si", 0.4974, 0.5039, 0.6102], ["Si", 0.6722, 0.8378, 0.6097], ["Si", 0.5056, 0.0054, 0.6105], ["Si", 0.6676, 0.3371, 0.6097], ["Si", 0.8324, 0.667, 0.6094], ["Si", 0.8378, 0.1705, 0.6088], ["C", 0.1687, 0.6708, 0.5953], ["C", 0.3388, 0.0061, 0.5957], ["C", 0.1684, 0.1713, 0.5971], ["C", 0.3335, 0.5051, 0.5961], ["C", 0.5029, 0.837, 0.5967], ["C", 0.4998, 0.3367, 0.5967], ["C", 0.6664, 0.6681, 0.596], ["C", 0.8379, 0.003, 0.5955], ["C", 0.6698, 0.171, 0.5959], ["C", 0.8318, 0.502, 0.5952], ["C", 0.0007, 0.8333, 0.5954], ["C", 0.0007, 0.3387, 0.5954], ["Si", 0.1672, 0.6672, 0.5536], ["Si", 0.3346, 0.0014, 0.5537], ["Si", 0.167, 0.1676, 0.5543], ["Si", 0.3333, 0.501, 0.554], ["Si", 0.5002, 0.8338, 0.5542], ["Si", 0.4996, 0.3337, 0.5541], ["Si", 0.6663, 0.6666, 0.5538], ["Si", 0.8342, 0.0004, 0.5536], ["Si", 0.667, 0.1673, 0.5538], ["Si", 0.8329, 0.5002, 0.5535], ["Si", 0.9998, 0.8331, 0.5535], ["Si", 0.0002, 0.3343, 0.5536], ["C", 0.1667, 0.5, 0.5397], ["C", 0.3333, 0.8333, 0.5397], ["C", 0.1667, 1.0, 0.5397], ["C", 0.3333, 0.3333, 0.5397], ["C", 0.5, 0.6667, 0.5397], ["C", 0.5, 0.1667, 0.5397], ["C", 0.6667, 0.5, 0.5397], ["C", 0.8333, 0.8333, 0.5397], ["C", 0.6667, 1.0, 0.5397], ["C", 0.8333, 0.3333, 0.5397], ["C", 0.0, 0.6667, 0.5397], ["C", 0.0, 0.1667, 0.5397], ["Si", 0.1667, 0.5, 0.4976], ["Si", 0.3333, 0.8333, 0.4976], ["Si", 0.1667, 1.0, 0.4976], ["Si", 0.3333, 0.3333, 0.4976], ["Si", 0.5, 0.6667, 0.4976], ["Si", 0.5, 0.1667, 0.4976], ["Si", 0.6667, 0.5, 0.4976], ["Si", 0.8333, 0.8333, 0.4976], ["Si", 0.6667, 1.0, 0.4976], ["Si", 0.8333, 0.3333, 0.4976], ["Si", 0.0, 0.6667, 0.4976], ["Si", 0.0, 0.1667, 0.4976], ["C", 0.1667, 0.6667, 0.4836], ["C", 0.3333, 0.0, 0.4836], ["C", 0.1667, 0.1667, 0.4836], ["C", 0.3333, 0.5, 0.4836], ["C", 0.5, 0.8333, 0.4836], ["C", 0.5, 0.3333, 0.4836], ["C", 0.6667, 0.6667, 0.4836], ["C", 0.8333, 0.0, 0.4836], ["C", 0.6667, 0.1667, 0.4836], ["C", 0.8333, 0.5, 0.4836], ["C", 0.0, 0.8333, 0.4836], ["C", 0.0, 0.3333, 0.4836], ["Si", 0.1667, 0.6667, 0.4416], ["Si", 0.3333, 0.0, 0.4416], ["Si", 0.1667, 0.1667, 0.4416], ["Si", 0.3333, 0.5, 0.4416], ["Si", 0.5, 0.8333, 0.4416], ["Si", 0.5, 0.3333, 0.4416], ["Si", 0.6667, 0.6667, 0.4416], ["Si", 0.8333, 0.0, 0.4416], ["Si", 0.6667, 0.1667, 0.4416], ["Si", 0.8333, 0.5, 0.4416], ["Si", 0.0, 0.8333, 0.4416], ["Si", 0.0, 0.3333, 0.4416], ["C", 1.0, 0.5, 0.4277], ["C", 0.1667, 0.8333, 0.4277], ["C", 0.0, 0.0, 0.4277], ["C", 0.1667, 0.3333, 0.4277], ["C", 0.3333, 0.6667, 0.4277], ["C", 0.3333, 0.1667, 0.4277], ["C", 0.5, 0.5, 0.4277], ["C", 0.6667, 0.8333, 0.4277], ["C", 0.5, 1.0, 0.4277], ["C", 0.6667, 0.3333, 0.4277], ["C", 0.8333, 0.6667, 0.4277], ["C", 0.8333, 0.1667, 0.4277], ["Si", 1.0, 0.5, 0.3856], ["Si", 0.1667, 0.8333, 0.3856], ["Si", 0.0, 0.0, 0.3856], ["Si", 0.1667, 0.3333, 0.3856], ["Si", 0.3333, 0.6667, 0.3856], ["Si", 0.3333, 0.1667, 0.3856], ["Si", 0.5, 0.5, 0.3856], ["Si", 0.6667, 0.8333, 0.3856], ["Si", 0.5, 1.0, 0.3856], ["Si", 0.6667, 0.3333, 0.3856], ["Si", 0.8333, 0.6667, 0.3856], ["Si", 0.8333, 0.1667, 0.3856], ["C", 0.1667, 0.6667, 0.3716], ["C", 0.3333, 0.0, 0.3716], ["C", 0.1667, 0.1667, 0.3716], ["C", 0.3333, 0.5, 0.3716], ["C", 0.5, 0.8333, 0.3716], ["C", 0.5, 0.3333, 0.3716], ["C", 0.6667, 0.6667, 0.3716], ["C", 0.8333, 0.0, 0.3716], ["C", 0.6667, 0.1667, 0.3716], ["C", 0.8333, 0.5, 0.3716], ["C", 0.0, 0.8333, 0.3716], ["C", 0.0, 0.3333, 0.3716], ["H", 0.1667, 0.6667, 0.3477], ["H", 0.3333, 0.0, 0.3477], ["H", 0.1667, 0.1667, 0.3477], ["H", 0.3333, 0.5, 0.3477], ["H", 0.5, 0.8333, 0.3477], ["H", 0.5, 0.3333, 0.3477], ["H", 0.6667, 0.6667, 0.3477], ["H", 0.8333, 0.0, 0.3477], ["H", 0.6667, 0.1667, 0.3477], ["H", 0.8333, 0.5, 0.3477], ["H", 0.0, 0.8333, 0.3477], ["H", 0.0, 0.3333, 0.3477], ["Si", 0.0017, 0.5049, 0.9993], ["Si", 0.168, 0.8408, 0.9976], ["Si", 0.0015, 0.0035, 0.0086], ["Si", 0.1674, 0.3412, 0.9978], ["Si", 0.3391, 0.6716, 0.999], ["Si", 0.3369, 0.1681, 0.0001], ["Si", 0.5021, 0.5032, 0.9987], ["Si", 0.6756, 0.8362, 0.9991], ["Si", 0.5044, 0.0007, 0.9996], ["Si", 0.6657, 0.3322, 0.9989], ["Si", 0.8304, 0.6615, 0.9996], ["Si", 0.8357, 0.173, 0.0002], ["C", 0.1698, 0.6733, 0.0125], ["C", 0.3349, 0.001, 0.0138], ["C", 0.169, 0.1721, 0.0132], ["C", 0.3345, 0.5024, 0.0134], ["C", 0.5069, 0.8352, 0.0135], ["C", 0.5009, 0.3357, 0.0138], ["C", 0.6687, 0.6679, 0.0138], ["C", 0.8354, 0.0044, 0.0147], ["C", 0.6677, 0.1681, 0.0142], ["C", 0.8337, 0.4996, 0.0141], ["C", 0.9987, 0.8334, 0.0135], ["C", 0.0031, 0.3388, 0.0137], ["Si", 0.1677, 0.6682, 0.0551], ["Si", 0.334, 0.9998, 0.0556], ["Si", 0.168, 0.169, 0.0565], ["Si", 0.3334, 0.5006, 0.0554], ["Si", 0.501, 0.8331, 0.0555], ["Si", 0.5007, 0.3339, 0.0556], ["Si", 0.6662, 0.6661, 0.0557], ["Si", 0.8325, 0.0005, 0.057], ["Si", 0.6666, 0.1673, 0.0558], ["Si", 0.8329, 0.4993, 0.0557], ["Si", 0.9998, 0.8322, 0.0565], ["Si", 0.0009, 0.3352, 0.0556], ["C", 0.1667, 0.5, 0.0699], ["C", 0.3333, 0.8333, 0.0699], ["C", 0.1667, 1.0, 0.0699], ["C", 0.3333, 0.3333, 0.0699], ["C", 0.5, 0.6667, 0.0699], ["C", 0.5, 0.1667, 0.0699], ["C", 0.6667, 0.5, 0.0699], ["C", 0.8333, 0.8333, 0.0699], ["C", 0.6667, 1.0, 0.0699], ["C", 0.8333, 0.3333, 0.0699], ["C", 0.0, 0.6667, 0.0699], ["C", 0.0, 0.1667, 0.0699], ["Si", 0.1667, 0.5, 0.112], ["Si", 0.3333, 0.8333, 0.112], ["Si", 0.1667, 1.0, 0.112], ["Si", 0.3333, 0.3333, 0.112], ["Si", 0.5, 0.6667, 0.112], ["Si", 0.5, 0.1667, 0.112], ["Si", 0.6667, 0.5, 0.112], ["Si", 0.8333, 0.8333, 0.112], ["Si", 0.6667, 1.0, 0.112], ["Si", 0.8333, 0.3333, 0.112], ["Si", 0.0, 0.6667, 0.112], ["Si", 0.0, 0.1667, 0.112], ["C", 0.1667, 0.6667, 0.1261], ["C", 0.3333, 0.0, 0.1261], ["C", 0.1667, 0.1667, 0.1261], ["C", 0.3333, 0.5, 0.1261], ["C", 0.5, 0.8333, 0.1261], ["C", 0.5, 0.3333, 0.1261], ["C", 0.6667, 0.6667, 0.1261], ["C", 0.8333, 0.0, 0.1261], ["C", 0.6667, 0.1667, 0.1261], ["C", 0.8333, 0.5, 0.1261], ["C", 0.0, 0.8333, 0.1261], ["C", 0.0, 0.3333, 0.1261], ["Si", 0.1667, 0.6667, 0.168], ["Si", 0.3333, 0.0, 0.168], ["Si", 0.1667, 0.1667, 0.168], ["Si", 0.3333, 0.5, 0.168], ["Si", 0.5, 0.8333, 0.168], ["Si", 0.5, 0.3333, 0.168], ["Si", 0.6667, 0.6667, 0.168], ["Si", 0.8333, 0.0, 0.168], ["Si", 0.6667, 0.1667, 0.168], ["Si", 0.8333, 0.5, 0.168], ["Si", 0.0, 0.8333, 0.168], ["Si", 0.0, 0.3333, 0.168], ["C", 1.0, 0.5, 0.1819], ["C", 0.1667, 0.8333, 0.1819], ["C", 0.0, 0.0, 0.1819], ["C", 0.1667, 0.3333, 0.1819], ["C", 0.3333, 0.6667, 0.1819], ["C", 0.3333, 0.1667, 0.1819], ["C", 0.5, 0.5, 0.1819], ["C", 0.6667, 0.8333, 0.1819], ["C", 0.5, 1.0, 0.1819], ["C", 0.6667, 0.3333, 0.1819], ["C", 0.8333, 0.6667, 0.1819], ["C", 0.8333, 0.1667, 0.1819], ["Si", 1.0, 0.5, 0.224], ["Si", 0.1667, 0.8333, 0.224], ["Si", 0.0, 0.0, 0.224], ["Si", 0.1667, 0.3333, 0.224], ["Si", 0.3333, 0.6667, 0.224], ["Si", 0.3333, 0.1667, 0.224], ["Si", 0.5, 0.5, 0.224], ["Si", 0.6667, 0.8333, 0.224], ["Si", 0.5, 1.0, 0.224], ["Si", 0.6667, 0.3333, 0.224], ["Si", 0.8333, 0.6667, 0.224], ["Si", 0.8333, 0.1667, 0.224], ["C", 0.1667, 0.6667, 0.2381], ["C", 0.3333, 0.0, 0.2381], ["C", 0.1667, 0.1667, 0.2381], ["C", 0.3333, 0.5, 0.2381], ["C", 0.5, 0.8333, 0.2381], ["C", 0.5, 0.3333, 0.2381], ["C", 0.6667, 0.6667, 0.2381], ["C", 0.8333, 0.0, 0.2381], ["C", 0.6667, 0.1667, 0.2381], ["C", 0.8333, 0.5, 0.2381], ["C", 0.0, 0.8333, 0.2381], ["C", 0.0, 0.3333, 0.2381], ["H", 0.1667, 0.6667, 0.2619], ["H", 0.3333, 0.0, 0.2619], ["H", 0.1667, 0.1667, 0.2619], ["H", 0.3333, 0.5, 0.2619], ["H", 0.5, 0.8333, 0.2619], ["H", 0.5, 0.3333, 0.2619], ["H", 0.6667, 0.6667, 0.2619], ["H", 0.8333, 0.0, 0.2619], ["H", 0.6667, 0.1667, 0.2619], ["H", 0.8333, 0.5, 0.2619], ["H", 0.0, 0.8333, 0.2619], ["H", 0.0, 0.3333, 0.2619], ["Y", 0.4536, 0.208, 0.7428], ["O", 0.2455, 0.061, 0.7147], ["O", 0.0133, 0.8623, 0.7605], ["Y", 0.3495, 0.5403, 0.8608], ["Y", 0.5163, 0.7396, 0.6784], ["Ho", 0.277, 0.3, 0.679], ["Y", 0.6742, 0.4298, 0.8023], ["O", 0.007, 0.9842, 0.6463], ["O", 0.502, 0.9926, 0.9639], ["O", 0.9532, 0.3455, 0.805], ["O", 0.3518, 0.5317, 0.9088], ["O", 0.5379, 0.1192, 0.7088], ["O", 0.7145, 0.4271, 0.8852], ["O", 0.9427, 0.3741, 0.9061], ["O", 0.6663, 0.9611, 0.7], ["O", 0.3887, 0.1936, 0.9059], ["Y", 0.347, 0.9977, 0.6781], ["Ho", 0.1733, 0.5611, 0.9296], ["O", 0.0035, 0.5112, 0.963], ["O", 0.3479, 0.675, 0.9628], ["O", 0.2731, 0.2969, 0.8562], ["Ho", 0.3569, 0.0028, 0.9341], ["O", 0.8354, 0.6555, 0.9635], ["Ho", 0.5634, 0.7283, 0.805], ["O", 0.085, 0.578, 0.7587], ["Ho", 0.2814, 0.3026, 0.8057], ["Y", 0.007, 0.8032, 0.6743], ["O", 0.8968, 0.3758, 0.7033], ["Ho", 0.1232, 0.5197, 0.6808], ["O", 0.9974, 0.5193, 0.645], ["Y", 0.1302, 0.5737, 0.8063], ["O", 0.6067, 0.9697, 0.8051], ["O", 0.6575, 0.2296, 0.8403], ["O", 0.6386, 0.657, 0.7069], ["Ho", 0.082, 0.0918, 0.7389], ["O", 0.6248, 0.563, 0.7715], ["Y", 0.6468, 0.4999, 0.6763], ["O", 0.3354, 0.1679, 0.6482], ["O", 0.0169, 0.879, 0.8576], ["Y", 0.1774, 0.8083, 0.7472], ["O", 0.1446, 0.5682, 0.8567], ["O", 0.5033, 0.5072, 0.9626], ["Ho", 0.1692, 0.7856, 0.8703], ["O", 0.3218, 0.5342, 0.807], ["Y", 0.6088, 0.995, 0.745], ["Ho", 0.9965, 0.8445, 0.8094], ["Ho", 0.7128, 0.2078, 0.6767], ["O", 0.4773, 0.3664, 0.7081], ["O", 0.8853, 0.587, 0.8266], ["Ho", 0.4236, 0.0175, 0.8088], ["O", 0.6865, 0.841, 0.646], ["O", 0.6654, 0.3316, 0.9631], ["O", 0.5165, 0.0172, 0.6471], ["O", 0.1682, 0.7589, 0.6996], ["Ho", 0.3451, 0.3391, 0.9347], ["O", 0.2852, 0.2905, 0.7564], ["O", 0.3885, 0.9943, 0.8578], ["O", 0.3291, 0.1654, 0.9642], ["O", 0.842, 0.167, 0.6452], ["Y", 0.6032, 0.992, 0.8615], ["O", 0.8407, 0.1696, 0.965], ["Y", 0.9026, 0.3524, 0.7516], ["O", 0.4393, 0.2307, 0.8035], ["Y", 0.0613, 0.0997, 0.8656], ["Ho", 0.5443, 0.7633, 0.9285], ["O", 0.5698, 0.507, 0.8398], ["O", 0.3306, 0.6771, 0.6475], ["Y", 0.819, 0.4738, 0.9315], ["Ho", 0.8577, 0.1, 0.8057], ["O", 0.1965, 0.8151, 0.8074], ["O", 0.6666, 0.3409, 0.6467], ["O", 0.1827, 0.8553, 0.6442], ["Ho", 0.8759, 0.0275, 0.6773], ["Ho", 0.8601, 0.1449, 0.9205], ["O", 0.0097, 0.0616, 0.9129], ["O", 0.8679, 0.1354, 0.858], ["O", 0.7964, 0.85, 0.7985], ["O", 0.6376, 0.985, 0.9075], ["O", 0.7208, 0.7401, 0.9056], ["Y", 0.8805, 0.3741, 0.8581], ["O", 0.1719, 0.3481, 0.9614], ["O", 0.2847, 0.7861, 0.9095], ["O", 0.8268, 0.6604, 0.6465], ["Y", 0.4938, 0.272, 0.8643], ["O", 0.7082, 0.8471, 0.9633], ["O", 0.5498, 0.7677, 0.7546], ["Y", 0.7778, 0.6452, 0.8689], ["O", 0.8571, 0.114, 0.7559], ["O", 0.1638, 0.3577, 0.6465], ["Ho", 0.7723, 0.7766, 0.7465], ["O", 0.9227, 0.8933, 0.7079], ["O", 0.6842, 0.2972, 0.7635], ["Ho", 0.9189, 0.834, 0.9319], ["O", 0.3991, 0.98, 0.7599], ["O", 0.4915, 0.5058, 0.6475], ["O", 0.9645, 0.6889, 0.9031], ["O", 0.5191, 0.7615, 0.852], ["O", 0.0679, 0.2037, 0.701], ["Y", 0.4412, 0.521, 0.7388], ["O", 0.323, 0.5317, 0.7007], ["O", 0.1562, 0.8614, 0.9617], ["O", 0.0701, 0.0994, 0.8109]]}, "structure_after_r2scan": {"lattice_angstrom": [[9.228, 5.328, 0.0], [-9.228, 5.328, 0.0], [0.0, 0.0, 44.952]], "sites_fractional": [["Si", 0.9969, 0.502, 0.6095], ["Si", 0.1679, 0.8328, 0.608], ["Si", 0.0002, 0.9935, 0.6102], ["Si", 0.1623, 0.3357, 0.6103], ["Si", 0.3299, 0.6664, 0.6109], ["Si", 0.3322, 0.164, 0.6112], ["Si", 0.4946, 0.4986, 0.6099], ["Si", 0.668, 0.8315, 0.6095], ["Si", 0.5023, 0.9996, 0.6099], ["Si", 0.6663, 0.3301, 0.6095], ["Si", 0.8262, 0.6592, 0.6094], ["Si", 0.8355, 0.1637, 0.6093], ["C", 0.1661, 0.6659, 0.5953], ["C", 0.3353, 0.001, 0.5957], ["C", 0.1656, 0.1661, 0.5974], ["C", 0.3305, 0.4998, 0.5961], ["C", 0.4997, 0.8318, 0.5965], ["C", 0.4983, 0.3319, 0.597], ["C", 0.6628, 0.6631, 0.5957], ["C", 0.8352, 0.9974, 0.5957], ["C", 0.6681, 0.1651, 0.5958], ["C", 0.8293, 0.4968, 0.5952], ["C", 0.9968, 0.8273, 0.5957], ["C", 0.9975, 0.3337, 0.5958], ["Si", 0.1668, 0.6663, 0.5536], ["Si", 0.3341, 0.0006, 0.5537], ["Si", 0.1665, 0.1666, 0.5544], ["Si", 0.3328, 0.5002, 0.554], ["Si", 0.4996, 0.8328, 0.5541], ["Si", 0.4994, 0.333, 0.5542], ["Si", 0.6658, 0.6658, 0.5537], ["Si", 0.8338, 0.9995, 0.5537], ["Si", 0.6671, 0.1665, 0.5537], ["Si", 0.8325, 0.4993, 0.5535], ["Si", 0.9989, 0.8318, 0.5536], ["Si", 0.9995, 0.3335, 0.5538], ["C", 0.1667, 0.5, 0.5397], ["C", 0.3333, 0.8333, 0.5397], ["C", 0.1667, 1.0, 0.5397], ["C", 0.3333, 0.3333, 0.5397], ["C", 0.5, 0.6667, 0.5397], ["C", 0.5, 0.1667, 0.5397], ["C", 0.6667, 0.5, 0.5397], ["C", 0.8333, 0.8333, 0.5397], ["C", 0.6667, 1.0, 0.5397], ["C", 0.8333, 0.3333, 0.5397], ["C", 0.0, 0.6667, 0.5397], ["C", 0.0, 0.1667, 0.5397], ["Si", 0.1667, 0.5, 0.4976], ["Si", 0.3333, 0.8333, 0.4976], ["Si", 0.1667, 1.0, 0.4976], ["Si", 0.3333, 0.3333, 0.4976], ["Si", 0.5, 0.6667, 0.4976], ["Si", 0.5, 0.1667, 0.4976], ["Si", 0.6667, 0.5, 0.4976], ["Si", 0.8333, 0.8333, 0.4976], ["Si", 0.6667, 1.0, 0.4976], ["Si", 0.8333, 0.3333, 0.4976], ["Si", 0.0, 0.6667, 0.4976], ["Si", 0.0, 0.1667, 0.4976], ["C", 0.1667, 0.6667, 0.4836], ["C", 0.3333, 0.0, 0.4836], ["C", 0.1667, 0.1667, 0.4836], ["C", 0.3333, 0.5, 0.4836], ["C", 0.5, 0.8333, 0.4836], ["C", 0.5, 0.3333, 0.4836], ["C", 0.6667, 0.6667, 0.4836], ["C", 0.8333, 0.0, 0.4836], ["C", 0.6667, 0.1667, 0.4836], ["C", 0.8333, 0.5, 0.4836], ["C", 0.0, 0.8333, 0.4836], ["C", 0.0, 0.3333, 0.4836], ["Si", 0.1667, 0.6667, 0.4416], ["Si", 0.3333, 0.0, 0.4416], ["Si", 0.1667, 0.1667, 0.4416], ["Si", 0.3333, 0.5, 0.4416], ["Si", 0.5, 0.8333, 0.4416], ["Si", 0.5, 0.3333, 0.4416], ["Si", 0.6667, 0.6667, 0.4416], ["Si", 0.8333, 0.0, 0.4416], ["Si", 0.6667, 0.1667, 0.4416], ["Si", 0.8333, 0.5, 0.4416], ["Si", 0.0, 0.8333, 0.4416], ["Si", 0.0, 0.3333, 0.4416], ["C", 1.0, 0.5, 0.4277], ["C", 0.1667, 0.8333, 0.4277], ["C", 0.0, 0.0, 0.4277], ["C", 0.1667, 0.3333, 0.4277], ["C", 0.3333, 0.6667, 0.4277], ["C", 0.3333, 0.1667, 0.4277], ["C", 0.5, 0.5, 0.4277], ["C", 0.6667, 0.8333, 0.4277], ["C", 0.5, 1.0, 0.4277], ["C", 0.6667, 0.3333, 0.4277], ["C", 0.8333, 0.6667, 0.4277], ["C", 0.8333, 0.1667, 0.4277], ["Si", 1.0, 0.5, 0.3856], ["Si", 0.1667, 0.8333, 0.3856], ["Si", 0.0, 0.0, 0.3856], ["Si", 0.1667, 0.3333, 0.3856], ["Si", 0.3333, 0.6667, 0.3856], ["Si", 0.3333, 0.1667, 0.3856], ["Si", 0.5, 0.5, 0.3856], ["Si", 0.6667, 0.8333, 0.3856], ["Si", 0.5, 1.0, 0.3856], ["Si", 0.6667, 0.3333, 0.3856], ["Si", 0.8333, 0.6667, 0.3856], ["Si", 0.8333, 0.1667, 0.3856], ["C", 0.1667, 0.6667, 0.3716], ["C", 0.3333, 0.0, 0.3716], ["C", 0.1667, 0.1667, 0.3716], ["C", 0.3333, 0.5, 0.3716], ["C", 0.5, 0.8333, 0.3716], ["C", 0.5, 0.3333, 0.3716], ["C", 0.6667, 0.6667, 0.3716], ["C", 0.8333, 0.0, 0.3716], ["C", 0.6667, 0.1667, 0.3716], ["C", 0.8333, 0.5, 0.3716], ["C", 0.0, 0.8333, 0.3716], ["C", 0.0, 0.3333, 0.3716], ["H", 0.1667, 0.6667, 0.3477], ["H", 0.3333, 0.0, 0.3477], ["H", 0.1667, 0.1667, 0.3477], ["H", 0.3333, 0.5, 0.3477], ["H", 0.5, 0.8333, 0.3477], ["H", 0.5, 0.3333, 0.3477], ["H", 0.6667, 0.6667, 0.3477], ["H", 0.8333, 0.0, 0.3477], ["H", 0.6667, 0.1667, 0.3477], ["H", 0.8333, 0.5, 0.3477], ["H", 0.0, 0.8333, 0.3477], ["H", 0.0, 0.3333, 0.3477], ["Si", 0.0011, 0.5019, 0.9988], ["Si", 0.1659, 0.8367, 0.9983], ["Si", 0.0007, 0.002, 0.0081], ["Si", 0.1667, 0.3371, 0.9983], ["Si", 0.3391, 0.6703, 0.9989], ["Si", 0.3345, 0.1639, 0.0007], ["Si", 0.5002, 0.5011, 0.9988], ["Si", 0.673, 0.8375, 0.9991], ["Si", 0.5038, 0.0015, 0.9995], ["Si", 0.6632, 0.332, 0.9991], ["Si", 0.8299, 0.6621, 0.9993], ["Si", 0.8337, 0.1749, 0.9998], ["C", 0.1689, 0.6702, 0.0121], ["C", 0.3335, 0.9982, 0.014], ["C", 0.1682, 0.1697, 0.0137], ["C", 0.3338, 0.5013, 0.0133], ["C", 0.5049, 0.8352, 0.0134], ["C", 0.4986, 0.3343, 0.0137], ["C", 0.6669, 0.6677, 0.0132], ["C", 0.8351, 0.0055, 0.0139], ["C", 0.6665, 0.1683, 0.0144], ["C", 0.8336, 0.4991, 0.0135], ["C", 0.9982, 0.8325, 0.0137], ["C", 0.0025, 0.337, 0.0136], ["Si", 0.1675, 0.6675, 0.055], ["Si", 0.3338, 0.9992, 0.0557], ["Si", 0.1674, 0.1681, 0.0567], ["Si", 0.3332, 0.5004, 0.0553], ["Si", 0.5006, 0.833, 0.0554], ["Si", 0.5002, 0.3336, 0.0556], ["Si", 0.6657, 0.666, 0.0554], ["Si", 0.8327, 0.0009, 0.0567], ["Si", 0.6665, 0.1674, 0.0558], ["Si", 0.8329, 0.499, 0.0554], ["Si", 0.9997, 0.8323, 0.0566], ["Si", 0.0007, 0.3348, 0.0555], ["C", 0.1667, 0.5, 0.0699], ["C", 0.3333, 0.8333, 0.0699], ["C", 0.1667, 1.0, 0.0699], ["C", 0.3333, 0.3333, 0.0699], ["C", 0.5, 0.6667, 0.0699], ["C", 0.5, 0.1667, 0.0699], ["C", 0.6667, 0.5, 0.0699], ["C", 0.8333, 0.8333, 0.0699], ["C", 0.6667, 1.0, 0.0699], ["C", 0.8333, 0.3333, 0.0699], ["C", 0.0, 0.6667, 0.0699], ["C", 0.0, 0.1667, 0.0699], ["Si", 0.1667, 0.5, 0.112], ["Si", 0.3333, 0.8333, 0.112], ["Si", 0.1667, 1.0, 0.112], ["Si", 0.3333, 0.3333, 0.112], ["Si", 0.5, 0.6667, 0.112], ["Si", 0.5, 0.1667, 0.112], ["Si", 0.6667, 0.5, 0.112], ["Si", 0.8333, 0.8333, 0.112], ["Si", 0.6667, 1.0, 0.112], ["Si", 0.8333, 0.3333, 0.112], ["Si", 0.0, 0.6667, 0.112], ["Si", 0.0, 0.1667, 0.112], ["C", 0.1667, 0.6667, 0.1261], ["C", 0.3333, 0.0, 0.1261], ["C", 0.1667, 0.1667, 0.1261], ["C", 0.3333, 0.5, 0.1261], ["C", 0.5, 0.8333, 0.1261], ["C", 0.5, 0.3333, 0.1261], ["C", 0.6667, 0.6667, 0.1261], ["C", 0.8333, 0.0, 0.1261], ["C", 0.6667, 0.1667, 0.1261], ["C", 0.8333, 0.5, 0.1261], ["C", 0.0, 0.8333, 0.1261], ["C", 0.0, 0.3333, 0.1261], ["Si", 0.1667, 0.6667, 0.168], ["Si", 0.3333, 0.0, 0.168], ["Si", 0.1667, 0.1667, 0.168], ["Si", 0.3333, 0.5, 0.168], ["Si", 0.5, 0.8333, 0.168], ["Si", 0.5, 0.3333, 0.168], ["Si", 0.6667, 0.6667, 0.168], ["Si", 0.8333, 0.0, 0.168], ["Si", 0.6667, 0.1667, 0.168], ["Si", 0.8333, 0.5, 0.168], ["Si", 0.0, 0.8333, 0.168], ["Si", 0.0, 0.3333, 0.168], ["C", 1.0, 0.5, 0.1819], ["C", 0.1667, 0.8333, 0.1819], ["C", 0.0, 0.0, 0.1819], ["C", 0.1667, 0.3333, 0.1819], ["C", 0.3333, 0.6667, 0.1819], ["C", 0.3333, 0.1667, 0.1819], ["C", 0.5, 0.5, 0.1819], ["C", 0.6667, 0.8333, 0.1819], ["C", 0.5, 1.0, 0.1819], ["C", 0.6667, 0.3333, 0.1819], ["C", 0.8333, 0.6667, 0.1819], ["C", 0.8333, 0.1667, 0.1819], ["Si", 1.0, 0.5, 0.224], ["Si", 0.1667, 0.8333, 0.224], ["Si", 0.0, 0.0, 0.224], ["Si", 0.1667, 0.3333, 0.224], ["Si", 0.3333, 0.6667, 0.224], ["Si", 0.3333, 0.1667, 0.224], ["Si", 0.5, 0.5, 0.224], ["Si", 0.6667, 0.8333, 0.224], ["Si", 0.5, 1.0, 0.224], ["Si", 0.6667, 0.3333, 0.224], ["Si", 0.8333, 0.6667, 0.224], ["Si", 0.8333, 0.1667, 0.224], ["C", 0.1667, 0.6667, 0.2381], ["C", 0.3333, 0.0, 0.2381], ["C", 0.1667, 0.1667, 0.2381], ["C", 0.3333, 0.5, 0.2381], ["C", 0.5, 0.8333, 0.2381], ["C", 0.5, 0.3333, 0.2381], ["C", 0.6667, 0.6667, 0.2381], ["C", 0.8333, 0.0, 0.2381], ["C", 0.6667, 0.1667, 0.2381], ["C", 0.8333, 0.5, 0.2381], ["C", 0.0, 0.8333, 0.2381], ["C", 0.0, 0.3333, 0.2381], ["H", 0.1667, 0.6667, 0.2619], ["H", 0.3333, 0.0, 0.2619], ["H", 0.1667, 0.1667, 0.2619], ["H", 0.3333, 0.5, 0.2619], ["H", 0.5, 0.8333, 0.2619], ["H", 0.5, 0.3333, 0.2619], ["H", 0.6667, 0.6667, 0.2619], ["H", 0.8333, 0.0, 0.2619], ["H", 0.6667, 0.1667, 0.2619], ["H", 0.8333, 0.5, 0.2619], ["H", 0.0, 0.8333, 0.2619], ["H", 0.0, 0.3333, 0.2619], ["Y", 0.4329, 0.1683, 0.7429], ["O", 0.2251, 0.0103, 0.7162], ["O", 0.9934, 0.816, 0.7606], ["Y", 0.3306, 0.4897, 0.8603], ["Y", 0.5045, 0.7067, 0.6775], ["Ho", 0.2564, 0.278, 0.6785], ["Y", 0.6556, 0.3799, 0.802], ["O", 0.0007, 0.9728, 0.6467], ["O", 0.5035, 0.9996, 0.9638], ["O", 0.9462, 0.2943, 0.8042], ["O", 0.3449, 0.5077, 0.9089], ["O", 0.5252, 0.0918, 0.7084], ["O", 0.698, 0.3607, 0.8851], ["O", 0.893, 0.2667, 0.9038], ["O", 0.6474, 0.9288, 0.6994], ["O", 0.3731, 0.1683, 0.9064], ["Y", 0.3391, 0.9812, 0.6768], ["Ho", 0.185, 0.5644, 0.9308], ["O", 0.006, 0.5023, 0.962], ["O", 0.3517, 0.6724, 0.9623], ["O", 0.245, 0.2481, 0.8554], ["Ho", 0.3476, 0.9855, 0.9347], ["O", 0.8346, 0.6585, 0.9636], ["Ho", 0.5442, 0.6851, 0.8034], ["O", 0.0656, 0.5364, 0.7591], ["Ho", 0.2533, 0.2498, 0.805], ["Y", 0.9951, 0.7756, 0.6736], ["O", 0.8851, 0.3425, 0.7031], ["Ho", 0.1081, 0.4967, 0.6805], ["O", 0.9927, 0.5164, 0.6452], ["Y", 0.114, 0.5268, 0.806], ["O", 0.5893, 0.9213, 0.8046], ["O", 0.6394, 0.1866, 0.8364], ["O", 0.6216, 0.62, 0.7076], ["Ho", 0.0621, 0.0474, 0.7379], ["O", 0.6057, 0.5176, 0.7709], ["Y", 0.6285, 0.4696, 0.6758], ["O", 0.3319, 0.1597, 0.6484], ["O", 0.0046, 0.8295, 0.8595], ["Y", 0.1601, 0.7682, 0.7459], ["O", 0.1325, 0.5211, 0.8565], ["O", 0.4976, 0.5021, 0.9621], ["Ho", 0.1595, 0.7425, 0.8671], ["O", 0.3069, 0.4862, 0.8062], ["Y", 0.5934, 0.9606, 0.7443], ["Ho", 0.9785, 0.7969, 0.8096], ["Ho", 0.6997, 0.1833, 0.676], ["O", 0.4536, 0.3284, 0.7074], ["O", 0.8688, 0.5454, 0.8247], ["Ho", 0.4149, 0.9789, 0.8083], ["O", 0.6771, 0.8289, 0.6458], ["O", 0.654, 0.3279, 0.9634], ["O", 0.5116, 0.0098, 0.6465], ["O", 0.1424, 0.7143, 0.699], ["Ho", 0.3375, 0.3181, 0.9358], ["O", 0.2605, 0.247, 0.756], ["O", 0.3802, 0.9546, 0.8571], ["O", 0.3221, 0.1516, 0.9648], ["O", 0.8382, 0.1523, 0.6459], ["Y", 0.5852, 0.9336, 0.8618], ["O", 0.8338, 0.1845, 0.9641], ["Y", 0.8917, 0.3081, 0.7508], ["O", 0.4145, 0.1836, 0.8012], ["Y", 0.0355, 0.0493, 0.8666], ["Ho", 0.5569, 0.6992, 0.93], ["O", 0.5549, 0.4466, 0.8418], ["O", 0.3256, 0.6675, 0.6476], ["Y", 0.8125, 0.39, 0.9303], ["Ho", 0.8387, 0.0453, 0.8044], ["O", 0.1837, 0.7728, 0.81], ["O", 0.6658, 0.3252, 0.6466], ["O", 0.1755, 0.844, 0.6442], ["Ho", 0.8585, 0.9982, 0.6773], ["Ho", 0.8228, 0.0568, 0.9276], ["O", 0.9896, 0.0027, 0.9139], ["O", 0.8387, 0.07, 0.8542], ["O", 0.7773, 0.8009, 0.7986], ["O", 0.6172, 0.9092, 0.9071], ["O", 0.7282, 0.6864, 0.9058], ["Y", 0.8591, 0.3048, 0.8576], ["O", 0.1731, 0.3369, 0.9618], ["O", 0.2592, 0.7738, 0.9094], ["O", 0.8103, 0.6434, 0.6465], ["Y", 0.4755, 0.2216, 0.8639], ["O", 0.7008, 0.855, 0.963], ["O", 0.5354, 0.7301, 0.7543], ["Y", 0.7661, 0.5791, 0.869], ["O", 0.8413, 0.0649, 0.7549], ["O", 0.1568, 0.3486, 0.6466], ["Ho", 0.754, 0.7366, 0.7467], ["O", 0.9029, 0.8592, 0.7075], ["O", 0.6693, 0.245, 0.7633], ["Ho", 0.9474, 0.7797, 0.9271], ["O", 0.3814, 0.9373, 0.7597], ["O", 0.4865, 0.4989, 0.6474], ["O", 0.9568, 0.6072, 0.9008], ["O", 0.4986, 0.7088, 0.8502], ["O", 0.053, 0.1677, 0.7013], ["Y", 0.422, 0.4816, 0.7386], ["O", 0.3061, 0.4995, 0.7004], ["O", 0.1518, 0.8471, 0.9618], ["O", 0.0494, 0.0439, 0.8113]]}, "definitions": "The barrier for holes is the channel's valence edge less the insulator's, and that for electrons is the insulator's conduction edge less the channel's. By our own rule, the glass's valence edge passes over one filled level for every 20 anions, which in oxides usually puts it 0.2 to 0.7 eV under the highest, and with nitrogen can put it further. Its conduction edge passes over up to as many empty levels that are spread over fewer than ten atoms.", "notes_on_the_results": {"caveats": ["Half or more of this design's stacks partly crystallised, so its mean barriers aren't those of a wholly amorphous insulator."]}, "run_times": ["r²SCAN and HSE06 on the channel's crystal in our DFT code (8 atoms): 8 s on 16 vCPUs (Intel Xeon).", "melt, quench and vibrations of the glass with PET-MAD, 6 runs (100 atoms): 1,617 to 1,989 s each on 4 vCPUs (Intel Xeon).", "r²SCAN relaxation of the glass in our DFT code, 6 runs (100 atoms): 175 to 1,210 s each on 16 vCPUs (Intel Xeon).", "levels of the glass in our DFT code, once with HSE06 and twice with dielectric-dependent PBE0, 6 runs (100 atoms): 200 to 549 s each on 16 vCPUs (AMD EPYC, Intel Xeon).", "melt and quench of the insulator on the channel with PET-MAD, 10 runs (270 atoms): 1,146 to 2,612 s each on 16 vCPUs (AMD EPYC).", "r²SCAN relaxation of the stack in our DFT code, 10 runs (366 atoms): 250 to 717 s each on 16 vCPUs (Intel Xeon)."]}